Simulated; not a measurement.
{"formula": "SrP8N14", "space_group": "Cmcm", "property": "band gap", "method": {"name": "HSE06, without phonons or spin–orbit coupling, but for the values that name the coupling", "program": "dft"}, "values": {"band_gap_eV": 5.58, "gap_type": "direct", "valence_top_at": "Γ", "conduction_bottom_at": "Γ", "least_direct_gap_eV": 5.58, "band_gap_with_spin_orbit_eV": 5.58}, "structure": {"cell": {"a": 8.62, "b": 5.121, "c": 24.476}, "sites": [["Sr", "4a", 0, 0, 0], ["P", "16h", 0.1658, 0.2185, 0.1889], ["P", "16h", 0.1728, 0.4739, 0.5895], ["N", "8f", 0, 0.1247, 0.1706], ["N", "8f", 0, 0.3811, 0.5759], ["N", "8g", 0.2072, 0.2499, 0.25], ["N", "16h", 0.207, 0.2387, 0.0658], ["N", "16h", 0.2069, 0.4928, 0.6587]], "relaxed_in": "r²SCAN", "starting_structure": "a calculated one from the Open Quantum Materials Database"}, "ground_state": {"method": "r²SCAN", "program": "dft", "energy_above_hull_meV_per_atom": 0, "band_gap_eV": 4.68, "magnetic_order": "none"}, "notes_on_the_results": {"notes": ["Spin–orbit coupling doesn't change the gap in r²SCAN on this structure, and so is taken not to change HSE06's."], "on_the_method": {"known_error": "In our tests on crystals other than halides to which it gave 4 to 6 eV, HSE06 missed 14 measured band gaps by 0.4 eV on average, nearly always too narrow, and 28 edges of absorption by as much, either way."}}, "run_times": {"this_property": ["HSE06 single point with band energies (46 atoms, 15 k-points, bands at 6 k-points): 38 s on 16 vCPUs (AMD EPYC).", "r²SCAN+SOC single point with band energies (46 atoms, 21 k-points, with a search for the band edges over many further k-points): 51 s on 16 vCPUs (AMD EPYC).", "Together these used 24 vCPU-minutes.", "Of these, the runs added for a study of the band edges with spin–orbit coupling (methods run: r²SCAN+SOC) used 14 vCPU-minutes.", "A calculation may also rest on runs that weren't added for it."]}}